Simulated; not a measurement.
{"formula": "C8H10BrN3O2", "space_group": "Cc", "property": "Bader charges", "method": {"name": "r²SCAN+rVV10, with Bader's analysis of the density", "program": "our DFT code", "known_error": "In our tests on over 100 crystals, our DFT code's and VASP's mean charges of an element differed by 0.01 e in the median, and by about 0.3 e at most, in perchlorates, where our DFT code's match a calculation with all the electrons."}, "notes": ["Sites are numbered by element in the order of the structure's list, and are given only where an element's atoms differ by 0.05 e or more.", "A Bader charge is not an oxidation state: in a salt it's usually smaller, and in an alloy it also counts how the atoms share the space.", "Our own script averages the atoms' charges, and gives any maximum of the density on a bond between two like atoms of a non-metal or metalloid to those atoms.", "The remaining notes are on the crystal's structure and ground state.", "In a crystal of molecules, the gap in r²SCAN+rVV10 was typically 35 to 45% narrower than by G₀W₀ in our tests."], "structure": {"cell": {"a": 5.008, "b": 28.739, "c": 6.796, "beta": 110.17}, "sites": [["C", "4a", 0, 0.0145, 0], ["C", "4a", 0.0194, 0.1913, 0.9955], ["C", "4a", 0.1848, 0.1726, 0.8871], ["C", "4a", 0.2417, 0.1255, 0.9016], ["C", "4a", 0.2404, 0.05, 0.0601], ["C", "4a", 0.4114, 0.3382, 0.612], ["C", "4a", 0.4473, 0.2579, 0.4902], ["C", "4a", 0.4807, 0.3847, 0.626], ["H", "4a", 0.109, 0.3065, 0.9818], ["H", "4a", 0.2659, 0.1937, 0.7878], ["H", "4a", 0.3037, 0.0375, 0.5864], ["H", "4a", 0.2812, 0.325, 0.6974], ["H", "4a", 0.3384, 0.2607, 0.9778], ["H", "4a", 0.3696, 0.1093, 0.8203], ["H", "4a", 0.3622, 0.0469, 0.228], ["H", "4a", 0.3875, 0.0429, 0.9775], ["H", "4a", 0.4127, 0.4087, 0.7213], ["H", "4a", 0.449, 0.4445, 0.021], ["O", "4a", 0.2164, 0.2458, 0.5021], ["O", "4a", 0.2476, 0.4746, 0.4296], ["N", "4a", 0.0936, 0.0294, 0.5351], ["N", "4a", 0.144, 0.2716, 0.9751], ["N", "4a", 0.1446, 0.0981, 0.0224], ["Br", "4a", 0.1025, 0.3878, 0.0173]], "relaxed_in": "r²SCAN+rVV10", "starting_structure": "a measured one from the Crystallography Open Database"}, "values": {"mean_charges_e": {"C": 0.56, "H": 0.28, "O": -1.25, "N": -1.34, "Br": -0.74}, "charges_of_unlike_sites_e": {"C1": 1.59, "C2": -0.01, "C3": 0.03, "C4": 0.48, "C5": 0.26, "C6": 0.05, "C7": 1.6, "C8": 0.49, "H1": 0.48, "H2": 0.14, "H3": 0.47, "H4": 0.12, "H5": 0.51, "H6": 0.16, "H7": 0.13, "H8": 0.16, "H9": 0.14, "H10": 0.47}, "mean_basin_volumes_Å3": {"C": 8.5, "H": 4.3, "O": 18.0, "N": 14.1, "Br": 39.7}}, "ground_state": {"method": "r²SCAN+rVV10", "program": "our DFT code", "energy_above_hull_meV_per_atom": 182, "magnetic_order": "none"}, "run_times": {"this_property": ["Our DFT code, r²SCAN+rVV10 single point with Bader charges (48 atoms, 120 k-points): 39 s on 16 vCPUs (AMD EPYC)."]}}